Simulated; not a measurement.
{"formula": "Na3PaGe2Se6", "space_group": "C2/m", "property": "orbital make-up of the electronic states", "method": {"name": "r²SCAN+rVV10, with Löwdin's projections of the states", "program": "our DFT code", "known_error": "In our tests on 61 crystals, our DFT code and VASP agreed within 0.05 eV on a centre and 1 point on a share nine times in ten, but another choice of orbitals often changes a share by 10 to 60% of itself, and typically moves a centre by 0.1 eV, or by 0.3 for an early metal's d and 0.7 for a metal's p."}, "notes": ["Our DFT code projects the states on free atoms' orbitals, made orthogonal by Löwdin's method, and our own script averages over energy, so counts and shares are approximate.", "A shell's centre is the mean energy of the middle 80% of its filled states, over all its element's atoms, and its marks are the means around their 10% and 90% points. Its count includes its share of the bonds, so a formally empty shell has one too.", "Energies are from the valence-band top, and states are counted down to −12 eV, or −17 for Pa 6d, Ge 4s, Ge 4p and Se 4p. A shell may have gaps between its marks, so its centre is a mean and needn't be a level. Weight in a distant band can pull a mark far out, and the centre too.", "In reality the 5f states of Pa are much changed by spin–orbit coupling and by correlation, which are left out, so their figures are only a rough guide.", "The shares of the highest filled and the lowest empty state are means over any states that are degenerate with them. Those within 0.3 eV can differ, since a flatter band nearby can outweigh that state.", "The rest of the states lies in shells that aren't named, such as most elements' outer s, or in no orbital, as between the atoms. Most metals' empty p shells aren't projected on, so their neighbours' counts and shares take in part of that weight.", "The d shell of Pa is wide enough to take in part of the neighbours' states, so its weight in the filled states can be too high.", "These states are calculated without spin–orbit coupling, which would split Se 4p.", "The remaining notes are on the crystal's structure and ground state.", "Few compounds of Pa have been made, so a missing competing phase is likelier than usual.", "The gap in r²SCAN+rVV10 is typically 20 to 30% too narrow, by our tests.", "With spin–orbit coupling a gap in r²SCAN+rVV10 is usually too narrow, so it needn't be nearer the real one than the gap without."], "values": {"filled_shells": {"Pa 6d": {"electrons_per_atom": 2.8, "centre_eV": null, "lower_mark_eV": null, "upper_mark_eV": -0.9}, "Pa 5f": {"electrons_per_atom": 1.6, "centre_eV": -1.35, "lower_mark_eV": -2.6, "upper_mark_eV": -0.3}, "Ge 4s": {"electrons_per_atom": 1.9, "centre_eV": -6.22, "lower_mark_eV": -9.7, "upper_mark_eV": -0.4}, "Ge 4p": {"electrons_per_atom": 1.8, "centre_eV": null, "lower_mark_eV": null, "upper_mark_eV": -2.0}, "Se 4p": {"electrons_per_atom": 4.6, "centre_eV": -2.21, "lower_mark_eV": -4.2, "upper_mark_eV": -0.9}}, "shares_within_0.3_eV_of_the_valence_band_top_percent": {"Se 4p": 57, "Ge 4s": 22, "Pa 5f": 14, "Pa 6d": 3, "Ge 4p": 1, "the rest": 2}, "shares_within_0.3_eV_of_the_conduction_band_bottom_percent": {"Pa 5f": 93, "Ge 4p": 3, "Se 4p": 3, "the rest": 1}, "shares_of_the_highest_filled_state_percent": {"Se 4p": 55, "Ge 4s": 22, "Pa 5f": 21, "the rest": 2}, "shares_of_the_lowest_empty_state_percent": {"Pa 5f": 95, "Ge 4p": 3, "the rest": 1}}, "structure": {"cell": {"a": 7.096, "b": 12.29, "c": 7.128, "beta": 109.34}, "sites": [["Na", "2a", 0, 0, 0], ["Na", "4g", 0, 0.3286, 0], ["Pa", "2d", 0, 0.5, 0.5], ["Ge", "4h", 0, 0.1653, 0.5], ["Se", "4i", 0.2472, 0, 0.7259], ["Se", "8j", 0.2392, 0.3362, 0.7259]], "relaxed_in": "r²SCAN+rVV10", "starting_structure": "a calculated one from the Alexandria database"}, "ground_state": {"method": "r²SCAN+rVV10", "program": "our DFT code", "energy_above_hull_meV_per_atom": 19, "magnetic_order": "none"}, "notes_on_the_results": {"notes": ["Part of Pa 6d lies far down, among the s bands, which pull its lower mark down to −12.6 eV, and can pull its centre too, which comes out at −4.17 eV, so neither is given as a value.", "Part of Ge 4p lies far down, among the s bands, which pull its lower mark down to −11.5 eV, and can pull its centre too, which comes out at −4.01 eV, so neither is given as a value."]}, "run_times": {"this_property": ["Our DFT code, r²SCAN+rVV10 single point with density of states (12 atoms, 100 k-points, 900-point k-mesh for the density of states): 37 s on 16 vCPUs (AMD EPYC)."]}}